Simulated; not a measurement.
{"formula": "RaGd2CoO5", "space_group": "Immm", "property": "refractive index and optical absorption", "method": {"name": "r²SCAN+U by independent particles, moved to HSE06's gap, without excitons, local fields, phonons or spin–orbit coupling", "program": "dft", "known_error": "We have no test on magnets, and in our tests on 54 other crystals with direct gaps over 1.2 eV, it missed the refractive index measured below the gap by 3% on average."}, "notes": ["In a magnet one shift for all transitions is crude, and those within an ion's own shell, which colour many such crystals, are missing. r²SCAN+U misplaces the f levels of Gd, so the transitions from or to them are unreliable.", "The onsets share the error of HSE06's gap. In our tests on 44 magnetic insulators of 3d metals, HSE06 missed the measured gap, mostly an edge of absorption, by 0.7 eV on average, and was usually too wide.", "The remaining notes are on the crystal's structure and ground state.", "Nearly all the compounds of Ra from which the hull is built are copies of like elements' compounds, so a missing competing phase is likelier than usual.", "In our tests on oxides, the gap in r²SCAN with a U missed measured ones by 0.5 eV on average, and was about as often too wide as too narrow.", "r²SCAN+U can choose the wrong magnetic order, or give one to a crystal that really has none."], "caution": "Some of these results are doubtful; see the notes after them.", "values": {"refractive_index_at_long_wavelengths": 2.08, "electronic_permittivity": 4.33, "refractive_index_at_589_nm": 2.13, "refractive_index_at_589_nm_by_polarisation": {"along a": 2.14, "along b": 2.11, "along c": 2.14}, "birefringence_at_long_wavelengths": 0.023, "birefringence_at_589_nm": 0.027, "abbe_number": 33, "onset_of_direct_absorption_at_1_per_μm_eV": 4.08, "onset_above_band_gap_eV": 0.63, "onset_of_direct_absorption_at_10_per_μm_eV": 4.95, "direct_absorption_at_589_nm_per_μm": 0, "efficiency_of_an_ideal_solar_cell_0.5_μm_thick_by_direct_absorption_percent": 0.1}, "structure": {"cell": {"a": 3.804, "b": 5.901, "c": 11.647}, "sites": [["Ra", "2a", 0, 0, 0], ["Gd", "4j", 0.5, 0, 0.2959], ["Co", "2c", 0.5, 0.5, 0], ["O", "2d", 0.5, 0, 0.5], ["O", "8l", 0, 0.2389, 0.3496]], "relaxed_in": "r²SCAN+U (U = 2.3 eV on Co)", "starting_structure": "a guess, made by putting other elements into another crystal's structure, with its cell estimated from like compounds, by learned potentials and a fit to DFT's volumes"}, "ground_state": {"method": "r²SCAN+U", "program": "dft", "energy_above_hull_meV_per_atom": 0, "magnetic_order": "antiferromagnetic"}, "notes_on_the_results": {"notes": ["Every transition is moved up by 0.79 eV, which makes the least direct gap 3.46 eV, as in HSE06. That is also its band gap.", "The transition across r²SCAN+U's least direct gap is forbidden or nearly so: its Kane energy 2|p|²/m is under 0.01 eV. No transition at that point up to 3.0 eV higher has a mean Kane energy of 1 eV.", "Direct absorption that is under 1 per μm, but can still matter in a thick piece, begins at the least direct gap of 3.46 eV.", "Some polarisation reaches 1 per μm at 3.91 eV, and at 4.25 eV all of them do, a spread of 0.34 eV. By axis, it is first reached at 3.95 eV along a, 3.91 eV along b and 4.18 eV along c. In between, the strongest absorption falls back to 1.3 per μm, at 4.03 eV.", "Up to 10 eV, the mean ε₂, smoothed by 0.1 eV, has a peak of 6.2 at 9.3 eV.", "The order of its spins splits polarisations that the given structure makes alike, so the spread of the onsets is unsure, and the birefringence may owe something to that order."]}, "run_times": {"this_property": ["HSE06 single point with band energies (18 atoms, 30 k-points, bands at 4 k-points, spin-polarised): 37 s on 32 vCPUs (Intel Xeon).", "r²SCAN+U single point with independent-particle optics, 2 runs (18 atoms, 200 k-points, spin-polarised): 49 s (1 k-point for the optics, 97 empty bands) and 32 min (124 empty bands, k·p interpolation between the k-points) on 16 vCPUs (Intel Xeon).", "Together these used 9.1 vCPU-hours."]}}